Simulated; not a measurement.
{"formula": "SmYbSe3", "space_group": "Cmcm", "property": "optical response and colour of a metal", "method": {"name": "r²SCAN+rVV10", "program": "our DFT code", "known_error": "In our tests on 21 metals, its reflectance near 633 nm missed the measured one by 4 percentage points in the median, but by 19 to 28 in copper, TiN and AuAl₂, and in an earlier test by 38 in VN."}, "notes": ["The spectrum is that of independent particles, without local fields or spin–orbit coupling. The free electrons' damping isn't calculated, but taken as 0.1 eV. The transitions between bands are smeared by 0.1 eV, and their lifetimes, which would smooth peaks and dips, are left out.", "A reflectance is a flat surface's at normal incidence, and the colour is that of its mirror reflection in daylight. They and ε are means over polarisations. The film is free-standing and has that mean ε, and the sunlight is AM1.5G. The sphere is far smaller than the wavelength, and a value for a range is a mean over photon energy.", "The lowest plasmon is taken as the first energy at which ε₁ rises through zero with an ε₂ under 2, or under 5 if that zero is sharp. The strongest peak of energy loss can lie far higher. Over 8 eV ε₁ often grazes zero, so the plasmon can be many eV wide, and another zero could have counted. Its energy hasn't been tested against measurement.", "The remaining notes are on the crystal's structure and ground state.", "Sm is calculated as trivalent, with its 4f electrons held in the core, so their moment and levels are left out. Its PAW file is pslibrary's, regenerated with an added f projector that was set by agreement with VASP.", "r²SCAN binds trivalent Yb too weakly, by about 0.6 eV for each Yb atom beyond its usual error, and divalent YbCl₂ by 0.4, in our tests against measurement. It also puts Yb's filled 4f levels too high, which narrows the gap of a compound of divalent Yb or closes it.", "The ground state's values with spin–orbit coupling are our DFT code's without it, plus the changes that VASP finds in r²SCAN, since our DFT code can't add it with our PAW files that hold 4f electrons in the core.", "r²SCAN+rVV10 can give a metal moments that are too large, or that the real one lacks, and can choose the wrong order."], "caution": "The crystal's structure or ground state is in some doubt; see the notes after the results.", "structure": {"cell": {"a": 3.988, "b": 13.066, "c": 9.853}, "sites": [["Sm", "4c", 0, 0.251, 0.25], ["Yb", "4a", 0, 0, 0], ["Se", "4c", 0, 0.9097, 0.25], ["Se", "8f", 0, 0.3541, 0.5676]], "relaxed_in": "r²SCAN+rVV10", "starting_structure": "a measured one from the Crystallography Open Database"}, "values": {"unscreened_plasma_energy_of_free_electrons_eV": 0.57, "least_unscreened_plasma_energy_over_polarisations_eV": 0.37, "polarisation_of_plasmon_and_onset": "along a", "lowest_plasmon_eV": 17.53, "interband_onset_eV": null, "reflectance_percent": {"450 nm": 24, "550 nm": 24, "633 nm": 22, "650 nm": 22}, "permittivity_at_633_nm": {"ε1": 7.5, "ε2": 1.6}, "interband_ε2": {"0.5 eV": 21, "0.75 eV": 7.5, "1 eV": 3.0, "1.25 eV": 3.5, "1.5 eV": 1.9, "2 eV": 1.7, "3 eV": 2.2, "5 eV": 10}, "colour_CIELAB": {"L*": 55, "a*": -1, "b*": -1, "C*": 1}, "sunlight_absorbed_by_an_opaque_piece_percent": 76, "daylight_through_a_10_nm_film_percent": 71, "width_of_hyperbolic_range_eV": 0.0, "absorption_of_a_small_sphere_in_water_um2_per_um3": {"400 to 700 nm": 4.4, "700 to 1350 nm": 4.5}, "mean_interband_ε2_from_800_to_2500_nm": 5.6}, "ground_state": {"method": "r²SCAN+rVV10", "program": "our DFT code", "energy_above_hull_meV_per_atom": 41, "magnetic_order_without_the_4f_moments_of_Sm": "antiferromagnetic"}, "notes_on_the_results": {"notes": ["The free electrons' plasma energy is 0.57 eV (0.8 along a, 0.5 along b and 0.4 along c). The plasmon is given for light polarised along a, where the crystal conducts best. That polarisation's ε₁ first rises through zero at 0.73 eV, but with an ε₂ of 4.7 that is too damped to count as a plasmon. With such a loss a zero counts only if its width is under a fifth of its energy, and this one's width is 0.39 eV. The lowest zero that is sharp, or has little loss, is the plasmon at 17.53 eV.", "Up to 8 eV, the mean ε₂ of the transitions between bands has local peaks of 37 at 0.4 eV and 10 at 5.4 eV. For light polarised along a, the ε₂ of the transitions between bands is already over 1 at 0.3 eV, the lowest energy that is looked at, so no onset is given. But it falls under 1 higher up. Counting only energies below 5 eV, it stays there longest from 1.44 eV, and that stretch ends at 1.91 eV. A clear window, in which it stays under 1 just above the plasmon, is looked for only where the plasmon lies under 5 eV.", "At 633 nm, depending on the polarisation, it reflects 24% along a, 21% along b and 21% along c, a contrast of 3 points.", "Between 0.5 and 5 eV, a small sphere of it in water absorbs with its most prominent peak at 0.89 eV, where its cross-section for each volume is 9.3 μm² per μm³ and ε is −0.94 + 5.0i for the polarisation that absorbs most. By 5 eV that cross-section has risen further, to 32. The sphere's plasmon needs ε₁ near −3.5 and a small ε₂.", "From 0.65 eV to 0.93 eV, ε₁ is negative for one polarisation and positive for another, and that is the widest of several such stretches. But to count as hyperbolic it has to be larger in size than ε₂ in both, and no such range is 0.05 eV wide. Within that stretch it comes nearest at 0.84 eV, where ε is 2.2 + 3.4i along a, −1.7 + 6.8i along b and 2.9 + 6.1i along c.", "These are the figures of the magnetic order that is given, and can change much with that order. The plasma energy and colour can be far off if the moments are false. Correlation, which makes the electrons of a narrow f band heavier, is left out, so the real plasma energies are probably lower. The 4f electrons of Sm are held in the core, so every transition from or to them is missing. r²SCAN+rVV10 misplaces the f levels of Yb, so the transitions from or to them are unreliable.", "The remaining notes are on the crystal's structure and ground state.", "One compound that might be among its lowest competing phases, Sm₄Yb₁₁Se₂₂ (from the Materials Project, space group C2/m, with 37 atoms in its primitive cell), went uncalculated, so the energy above the hull may be too low.", "With an open 4f shell on Yb, the crystal may really have a gap: in our tests r²SCAN left none in NaYbS₂, to which HSE06 gave 2.2 eV.", "Spin–orbit coupling takes the ground state's density of states at the Fermi level from 0.33 to 0.49 per eV per atom."]}, "run_times": {"this_property": ["Our DFT code, r²SCAN+rVV10 single point with independent-particle optics (20 atoms, 240 k-points, 181 empty bands, spin-polarised): 6.8 h on 16 vCPUs (AMD EPYC)."]}}